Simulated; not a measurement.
{"material": "amorphous SiO₂/largely crystalline HfO₂ with an oxide layer of 75% Be and 25% Ta", "family": "dipole layers between amorphous silica and largely crystalline hafnia", "design": {"dopant": "Be", "codopant": "Ta", "share": 25}, "added_cations_1e14_per_cm2": {"Be": 5.44, "Ta": 1.81}, "method": "Learned potentials made this structure. NEP89 quenched the two films, and PET-MAD relaxed them, and then, with every mass set to 25 u, melted the middle of the stack at 5000 K, held it at 3200 K for 4.5 ps, cooled it to 1400 K in 9 ps and then to 100 K, and relaxed it. r²SCAN at 500 eV (PAW, Γ point, dipole correction) then relaxed it for up to 12 steps, towards 0.12 eV/Å. Atoms tagged 0 stayed where the potentials put them, and those tagged 2 moved as one body. The undoped stacks' and crystalline oxides' values were calculated beforehand in the DFT code, with the same PAW files. A threshold shift is the vacuum step of a blank, which is the same stack with a layer of HfO₂, less this stack's.", "check_against_measurements": "This method missed its check: for six elements, differences between mean shifts were 0.32 V off, where 0.25 was allowed and predicting no change gives 0.44. That supports a large change's direction, and not its size. The other quantities are unchecked. No measured shift was compared for Be.", "limits": "There is no silicon channel, gate metal or fixed charge, and the layer was put at the interface by hand. The potentials have no explicit long-range electrostatics. PET-MAD's energies favour large dipoles more than r²SCAN's do, so it probably exaggerates differences between layers. The slab's free faces can set its gap. The melt's height is fixed by an assumed volume for each oxide, which the added thickness mostly repeats.", "note": "This is one small glass. Its step scatters from glass to glass by 0.6 to 1.2 V, depending on the layer, so only the mean of many is a prediction. A state's shares are as the DFT code divides it among the atoms, and another division would give other shares.", "zero_of_the_shifts": "The blank only adds HfO₂ to HfO₂, which should shift nothing, yet its vacuum step lies 0.26 ± 0.05 V from that of the stack with no layer, for an unknown cause. So the zero of these shifts is unsure by about that much, and those from the blank were mostly more negative than the measured ones.", "threshold_shift_of_all_cells_V": {"mean": 0.172, "standard_error": 0.075, "cells": 128, "mean_from_the_stack_with_no_layer": 0.437}, "r2SCAN": {"vacuum_step_hafnia_less_silica_eV": -2.322, "slab_gap_eV": 3.19, "highest_filled_state_shares": {"O": 0.94, "Si": 0.02, "Hf": 0.02, "Be": 0.02, "Ta": 0.0}, "lowest_empty_state_shares": {"O": 0.35, "Si": 0.0, "Hf": 0.12, "Be": 0.01, "Ta": 0.51}, "threshold_shift_V": 1.232, "largest_force_left_eV_per_angstrom": 0.073, "dopants": {"Be": {"effective_coordination_number": 3.27, "oxygen_bond_angstrom": 1.572, "share_of_its_oxygens_on_Si": 0.18, "share_of_its_oxygens_on_Hf": 0.82}, "Ta": {"effective_coordination_number": 4.77, "oxygen_bond_angstrom": 1.915, "share_of_its_oxygens_on_Si": 0.22, "share_of_its_oxygens_on_Hf": 0.56}}, "Si_O_Si_bridges": 43, "oxygens_on_one_Si": 10, "O_O_bonds": 0}, "structure_from_the_learned_potentials": {"cell_angstrom": [10.5, 10.5, 28.0], "elements": "O O O Si O O Si Si O O O O O O Si O O Si Si O O O Si O O Si Si Si Si O O O Si Si O O O O O O O O O Si O Si O O O O O O Si Si Si O Si O Si O Si O O Si O Si Si O O O O O O O Hf Hf O O O Hf O O O Hf O Hf Hf O O O O Hf O Hf O O Hf O Hf O Hf O O Hf O Hf O O O O O O Hf O O O O Hf Hf Hf O O O O O Hf O Hf O O O Hf Hf Hf O O Hf O Hf O O O O O O O O O O Be Ta Ta Be Be Be O Be O O O O Be O", "tags": "0101010001001100011110011111000000101000011100110011001110000000111100112121111221111222211111112111122221221222211122112221111212112112212211211111111111111111111", "positions_angstrom": [[1.491, 1.993, 8.75], [2.202, 4.209, 10.089], [9.067, 2.102, 5.245], [6.038, 7.913, 11.327], [9.126, 8.83, 7.402], [1.156, 6.207, 11.435], [10.117, 4.784, 8.126], [3.852, 3.66, 6.414], [1.049, 8.034, 7.469], [4.856, 8.308, 10.319], [8.272, 7.332, 5.402], [5.706, 0.946, 7.972], [7.259, 2.221, 9.647], [0.311, 10.131, 8.934], [5.2, 6.271, 7.028], [8.322, 10.027, 5.207], [3.523, 3.583, 7.974], [0.582, 1.013, 9.727], [0.896, 4.769, 10.812], [0.529, 3.903, 12.098], [8.932, 9.15, 11.567], [2.605, 4.09, 5.501], [10.39, 8.672, 8.405], [1.197, 0.686, 11.174], [8.876, 6.556, 12.053], [8.35, 2.218, 10.848], [7.635, 10.084, 11.358], [9.748, 3.48, 12.972], [1.323, 4.971, 5.876], [8.034, 4.657, 5.598], [4.728, 7.453, 6.022], [4.507, 6.543, 8.476], [7.152, 0.854, 8.723], [3.943, 8.838, 6.318], [2.446, 7.776, 9.912], [4.949, 4.838, 6.324], [10.168, 4.783, 9.724], [9.481, 3.463, 7.422], [6.614, 1.457, 5.526], [8.233, 0.871, 7.504], [0.058, 4.29, 5.136], [7.314, 10.135, 9.75], [5.008, 1.167, 12.574], [3.851, 7.878, 9.13], [1.112, 4.947, 7.504], [1.286, 8.006, 5.856], [9.709, 1.812, 10.066], [3.706, 2.118, 10.317], [4.82, 10.1, 5.891], [6.773, 6.34, 7.289], [8.524, 3.472, 11.845], [9.924, 7.71, 9.656], [9.26, 3.594, 5.805], [5.319, 1.043, 6.381], [2.771, 2.934, 9.262], [3.264, 7.458, 12.525], [4.053, 2.351, 11.932], [9.29, 6.03, 7.487], [9.034, 8.709, 5.778], [0.013, 8.662, 5.128], [8.076, 6.075, 6.405], [2.578, 8.879, 5.468], [1.52, 6.485, 5.379], [8.101, 0.973, 5.881], [6.386, 9.346, 12.119], [2.032, 7.541, 11.452], [8.852, 7.672, 10.871], [1.184, 8.645, 12.26], [3.565, 8.89, 7.897], [4.25, 2.17, 5.985], [4.774, 3.753, 12.073], [7.919, 1.044, 11.908], [6.974, 5.347, 22.165], [3.439, 3.804, 16.727], [4.262, 5.584, 22.265], [4.847, 9.161, 18.583], [4.323, 8.224, 14.676], [4.747, 1.28, 15.613], [2.239, 3.841, 18.924], [4.378, 1.682, 22.305], [8.286, 0.233, 22.307], [5.173, 0.526, 18.542], [5.122, 3.477, 18.684], [1.795, 7.339, 17.496], [4.107, 5.497, 14.022], [7.043, 7.275, 21.479], [1.48, 3.54, 20.696], [5.34, 7.297, 22.698], [0.06, 3.465, 22.284], [7.46, 1.688, 16.797], [1.214, 5.451, 17.202], [1.276, 0.986, 13.092], [9.718, 3.993, 17.53], [1.174, 3.309, 17.081], [8.317, 1.277, 19.87], [1.811, 7.052, 15.262], [9.636, 9.055, 22.1], [0.613, 9.924, 14.51], [8.621, 2.372, 18.14], [6.557, 4.674, 13.807], [4.342, 1.995, 17.386], [8.102, 8.033, 22.872], [8.389, 6.157, 20.334], [9.252, 5.084, 21.859], [5.769, 1.931, 20.872], [2.659, 5.191, 15.32], [2.792, 2.091, 21.223], [4.972, 5.372, 20.45], [2.393, 1.488, 17.661], [2.408, 4.997, 21.702], [3.057, 10.474, 22.464], [8.561, 8.988, 20.39], [6.464, 3.853, 20.717], [6.702, 9.877, 15.346], [3.452, 9.483, 20.106], [3.715, 6.293, 16.823], [10.335, 6.744, 22.345], [4.251, 8.911, 21.934], [9.369, 5.651, 18.598], [4.956, 0.014, 14.151], [4.709, 3.632, 22.78], [5.57, 10.492, 22.425], [8.097, 3.272, 21.763], [2.996, 10.389, 13.85], [10.405, 1.627, 17.377], [9.548, 8.987, 18.439], [0.682, 10.173, 18.976], [9.463, 1.776, 21.642], [7.797, 4.017, 19.151], [0.284, 0.327, 22.252], [0.16, 7.306, 19.023], [3.8, 5.002, 18.474], [6.906, 0.092, 20.799], [2.162, 8.589, 14.025], [10.125, 2.043, 13.573], [2.955, 7.325, 22.16], [1.765, 0.195, 20.731], [1.381, 3.669, 15.192], [1.372, 6.802, 20.953], [5.876, 8.746, 20.532], [0.41, 1.887, 20.189], [0.09, 5.05, 20.239], [0.914, 8.771, 21.068], [2.714, 6.645, 19.298], [2.681, 2.306, 12.82], [7.742, 7.144, 14.948], [7.296, 7.502, 10.379], [5.664, 7.809, 17.066], [7.313, 9.326, 18.187], [7.689, 0.38, 16.107], [7.87, 5.875, 13.565], [7.338, 8.359, 16.444], [4.267, 7.751, 16.239], [4.48, 6.982, 13.473], [1.044, 0.769, 17.956], [0.435, 8.701, 16.878], [10.347, 9.565, 15.747], [5.888, 6.887, 12.576], [8.595, 7.186, 17.503], [3.377, 8.756, 17.269], [8.908, 9.829, 16.383], [5.118, 4.572, 13.246], [9.268, 4.669, 13.997]]}, "structure_after_r2SCAN": {"cell_angstrom": [10.5, 10.5, 28.0], "elements": "O O O Si O O Si Si O O O O O O Si O O Si Si O O O Si O O Si Si Si Si O O O Si Si O O O O O O O O O Si O Si O O O O O O Si Si Si O Si O Si O Si O O Si O Si Si O O O O O O O Hf Hf O O O Hf O O O Hf O Hf Hf O O O O Hf O Hf O O Hf O Hf O Hf O O Hf O Hf O O O O O O Hf O O O O Hf Hf Hf O O O O O Hf O Hf O O O Hf Hf Hf O O Hf O Hf O O O O O O O O O O Be Ta Ta Be Be Be O Be O O O O Be O", "tags": "0101010001001100011110011111000000101000011100110011001110000000111100112121111221111222211111112111122221221222211122112221111212112112212211211111111111111111111", "positions_angstrom": [[1.491, 1.993, 8.75], [2.257, 4.13, 10.11], [9.067, 2.102, 5.245], [6.042, 7.885, 11.162], [9.126, 8.83, 7.402], [1.209, 6.02, 11.534], [10.117, 4.784, 8.126], [3.852, 3.66, 6.414], [1.049, 8.034, 7.469], [4.827, 8.367, 10.243], [8.272, 7.332, 5.402], [5.706, 0.946, 7.972], [7.251, 2.195, 9.674], [0.333, 10.097, 9.028], [5.2, 6.271, 7.028], [8.322, 10.027, 5.207], [3.523, 3.583, 7.974], [0.609, 1.019, 9.762], [0.925, 4.63, 10.808], [0.556, 3.646, 12.038], [8.925, 9.028, 11.539], [2.605, 4.09, 5.501], [10.39, 8.672, 8.405], [1.266, 0.834, 11.228], [8.88, 6.39, 11.82], [8.362, 2.171, 10.85], [7.689, 10.028, 11.316], [9.742, 3.386, 12.968], [1.323, 4.971, 5.876], [8.034, 4.657, 5.598], [4.728, 7.453, 6.022], [4.507, 6.543, 8.476], [7.152, 0.854, 8.723], [3.943, 8.838, 6.318], [2.391, 7.603, 9.818], [4.949, 4.838, 6.324], [10.202, 4.728, 9.727], [9.481, 3.463, 7.422], [6.614, 1.457, 5.526], [8.233, 0.871, 7.504], [0.058, 4.29, 5.136], [7.367, 10.115, 9.717], [5.269, 1.201, 12.266], [3.81, 7.854, 9.1], [1.112, 4.947, 7.504], [1.286, 8.006, 5.856], [9.714, 1.798, 10.051], [3.811, 2.049, 10.166], [4.82, 10.1, 5.891], [6.773, 6.34, 7.289], [8.513, 3.434, 11.852], [9.967, 7.648, 9.608], [9.26, 3.594, 5.805], [5.319, 1.043, 6.381], [2.801, 2.887, 9.226], [3.298, 7.502, 12.311], [4.334, 2.418, 11.692], [9.29, 6.03, 7.487], [9.034, 8.709, 5.778], [0.013, 8.662, 5.128], [8.076, 6.075, 6.405], [2.578, 8.879, 5.468], [1.52, 6.485, 5.379], [8.101, 0.973, 5.881], [6.401, 9.289, 12.035], [1.986, 7.408, 11.363], [8.842, 7.6, 10.756], [1.105, 8.509, 12.134], [3.565, 8.89, 7.897], [4.25, 2.17, 5.985], [5.121, 3.799, 11.672], [8.012, 0.963, 11.901], [7.238, 5.283, 21.731], [3.589, 3.784, 16.298], [4.526, 5.52, 21.831], [5.083, 9.13, 18.172], [4.441, 8.24, 14.352], [4.891, 1.184, 15.224], [2.482, 3.831, 18.497], [4.642, 1.617, 21.871], [8.55, 0.168, 21.873], [5.292, 0.509, 18.125], [5.353, 3.444, 18.215], [1.976, 7.319, 17.075], [4.147, 5.459, 13.617], [7.307, 7.21, 21.045], [1.744, 3.476, 20.262], [5.604, 7.233, 22.264], [0.324, 3.4, 21.85], [7.599, 1.691, 16.343], [1.28, 5.42, 16.82], [1.51, 1.375, 13.087], [9.896, 3.912, 17.088], [1.348, 3.24, 16.721], [8.583, 1.196, 19.42], [1.945, 7.031, 14.899], [9.9, 8.99, 21.666], [0.872, 10.191, 14.332], [8.795, 2.315, 17.682], [6.586, 4.641, 13.711], [4.531, 1.974, 16.952], [8.366, 7.968, 22.438], [8.653, 6.093, 19.9], [9.516, 5.02, 21.425], [6.033, 1.866, 20.438], [2.747, 5.137, 14.904], [3.056, 2.026, 20.789], [5.236, 5.307, 20.016], [2.58, 1.456, 17.272], [2.672, 4.932, 21.268], [3.321, 10.409, 22.03], [8.825, 8.923, 19.956], [6.728, 3.788, 20.283], [6.878, 9.837, 14.977], [3.701, 9.409, 19.695], [3.844, 6.249, 16.377], [10.599, 6.68, 21.911], [4.515, 8.846, 21.5], [9.665, 5.614, 18.138], [5.111, -0.062, 13.74], [4.973, 3.567, 22.346], [5.834, 10.427, 21.991], [8.361, 3.207, 21.329], [3.157, 10.433, 13.372], [10.594, 1.54, 16.984], [9.77, 8.963, 18.051], [0.927, 10.113, 18.578], [9.727, 1.712, 21.208], [8.027, 3.938, 18.732], [0.548, 0.262, 21.818], [0.405, 7.289, 18.608], [4.05, 4.972, 18.023], [7.17, 0.027, 20.365], [2.219, 8.708, 13.77], [10.079, 1.98, 13.614], [3.219, 7.26, 21.726], [2.029, 0.13, 20.297], [1.545, 3.476, 14.802], [1.636, 6.737, 20.519], [6.141, 8.681, 20.098], [0.668, 1.836, 19.754], [0.346, 4.983, 19.791], [1.178, 8.706, 20.634], [2.95, 6.587, 18.862], [3.052, 2.535, 12.697], [7.883, 7.126, 14.646], [7.3, 7.514, 10.209], [5.835, 7.71, 16.678], [7.377, 9.328, 17.84], [7.849, 0.373, 15.679], [7.938, 5.771, 13.374], [7.494, 8.355, 16.106], [4.426, 7.717, 15.87], [4.5, 6.99, 13.207], [1.256, 0.717, 17.562], [0.638, 8.724, 16.464], [10.517, 9.721, 15.466], [5.903, 6.795, 12.343], [8.806, 7.218, 17.157], [3.568, 8.711, 16.888], [9.061, 9.848, 16.072], [5.272, 4.656, 12.868], [9.362, 4.651, 13.935]]}, "run_times": ["melt and quench of 2 cells with the learned potential PET-MAD, 64 runs (163 atoms): 3,108 to 7,064 s each on 4 vCPUs (AMD EPYC).", "r²SCAN relaxation, 128 runs (163 atoms): 104 to 1,560 s each on 16 vCPUs (AMD EPYC, Intel Xeon).", "HSE06 single point, 4 runs (163 atoms): 369 to 661 s each on 16 vCPUs (AMD EPYC, Intel Xeon)."]}